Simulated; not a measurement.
{"formula": "BaPt4As6", "space_group": "C2/c", "property": "surface energy and band edges", "of": {"face": "(0 0 1)", "terminations": ["As, with BaPt2 at 0.71 Å beneath it as cut", "2 As, with 2 Pt at 0.66 Å beneath it as cut"]}, "method": {"name": "r²SCAN on a slab", "program": "dft"}, "notes": ["The slab's two sides differ, so its energy and stress are their means, and any pair of numbers is in the order of the terminations.", "The slab is bare and stoichiometric. A learned potential (PET-OMat) chose its cut.", "The values leave out spin–orbit coupling."], "caution": "Some of these results are doubtful; see the notes after them.", "structure": {"cell": {"a": 8.756, "b": 8.383, "c": 12.067, "beta": 90.7}, "sites": [["Ba", "4e", 0, 0.1029, 0.25], ["Pt", "4a", 0, 0, 0], ["Pt", "4b", 0, 0.5, 0], ["Pt", "8f", 0.2144, 0.2071, 0.7503], ["As", "8f", 0.1143, 0.4787, 0.6916], ["As", "8f", 0.1319, 0.2461, 0.9458], ["As", "8f", 0.2496, 0.3722, 0.4447]], "relaxed_in": "r²SCAN", "starting_structure": "a calculated one from the Materials Project", "slab": {"atoms": 44, "thickness_A": 24.1, "surface_cell": {"a": 6.06, "b": 6.06, "gamma": 87.5}}}, "values": {"mean_surface_energy_J_per_m2": null, "ionisation_energy_eV": null, "electron_affinity_eV": null}, "ground_state": {"method": "r²SCAN", "program": "dft", "energy_above_hull_meV_per_atom": 0, "magnetic_order": "none"}, "notes_on_the_results": {"notes": ["As cut, the slab has an electric field inside, from a polar cut or from charge that passes between its sides, and it wasn't relaxed. Another termination of this face needn't have one. Such a field tilts a slab's levels, and makes its energy depend on its thickness. So its figures are unreliable, and none is given as a value.", "The cut breaks 8.2 Pt–As (2.47 to 2.51 Å) bonds per nm², besides 2.7 Ba–Pt (3.14 Å) contacts, for the two new faces together.", "The remaining notes are on the crystal's structure and ground state.", "In r²SCAN, a gap as narrow as this crystal's is often half the real one, or less."], "on_the_method": {"known_error": "None applies, since it gives no value."}}, "run_times": {"this_property": ["The learned potential PET-OMat, first guess at the structure, which DFT may not use (22 atoms): 7 s on 4 vCPUs (AMD EPYC).", "The learned potential PET-OMat, screening and relaxations of candidate slabs, 3 runs (at most 128 atoms): from 65 s (1 face) to 5.7 min (13 faces) on 16 vCPUs (Intel Xeon), summing to 8.8 min.", "r²SCAN single point, 22 runs: from 7 s (22 atoms, 75 k-points) to 13 min (88 atoms, 25 k-points, cell with vacuum) on 16 vCPUs, summing to 76 min.", "r²SCAN single point, 2 runs (132 atoms, 25 k-points, cell with vacuum): 5.5 to 8.1 min each on 32 vCPUs.", "r²SCAN single point (44 atoms, 4 k-points, cell with vacuum): 72 s on 4 vCPUs (Intel Xeon).", "r²SCAN relaxation in a fixed cell, 8 runs (cell with vacuum): from 57 s (44 atoms, 9 k-points, 7 steps) to 20 min (132 atoms, 9 k-points, 6 steps) on 16 vCPUs, summing to 51 min.", "r²SCAN single point with band energies (132 atoms, 25 k-points, bands at 14 k-points, cell with vacuum): 22 min on 32 vCPUs (Intel Xeon).", "r²SCAN single point with band energies (88 atoms, 16 k-points, bands at 16 k-points, cell with vacuum): 6.4 min on 16 vCPUs (Intel Xeon).", "r²SCAN single point with band energies, 2 runs (22 atoms, 48 k-points, bands at 1 k-point): 14 to 15 s each on 4 vCPUs (AMD EPYC).", "HSE06 single point with band energies (22 atoms, 48 k-points, bands at 5 k-points): 3.3 min on 32 vCPUs (AMD EPYC).", "HSE06 single point (44 atoms, 4 k-points, cell with vacuum): 3.9 min on 16 vCPUs (Intel Xeon).", "Together these used 60 vCPU-hours.", "These runs were for 6 cuts of its faces together."]}}